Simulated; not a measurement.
{"series": "Core levels after adsorption of InMe3 on hydroxylated Al₂O₃", "what_changes": "its form and face", "about": "These values are gathered from the members' own records, and the series may have further members that aren't given here. A pair of members is compared in the methods that have both. The methods disagree on it if two put it in opposite orders, each by more than any stated margin, and it's otherwise too close to tell if one is within that margin. Signs are counted likewise. A percentage is null where the mean size is within the margin. Agreement between methods doesn't show that they're right.", "quantities": [{"quantity": "In 3d5/2 binding energy from the clean face's vacuum level, in eV", "methods_and_checks": ["Plane-wave PAW DFT in VASP 6.6.1, as the difference of total energies with and without a core hole, corrected on a surface for the hole's periodic images. Each functional takes the same structure, which r²SCAN+rVV10 in our DFT code relaxed, mostly from a learned potential's proposal. Each element's binding energies are tied to one measured line, so the functionals' agreement on their size shows little, and it's their changes between members that test them. The runs have a frozen core, and on our test molecules r²SCAN's 2p shifts of Al, Si, P and S were on average 6 to 7% larger than all-electron PySCF's, by up to 0.6 eV, and some metals' were off by as large a share or more. A small shift whose initial- and final-state parts nearly cancel can be off by a larger one. A member with unlike atoms of an element gives the sort that its note names. Unless the quantity names an element, that atom can be of another element from one member to the next, as the one that binds comes first. Outside metals each face has its own zero, its vacuum level, so a change of binding energy between faces includes that of their potentials, and spectra wouldn't show it as it stands. Members can differ in their site and coverage, and their own records have the known errors."], "members": [{"member": "hydroxylated α-Al₂O₃(0001), with 15.3 bridging OH per nm²", "note": "3d5/2 of In in InMe3, bonded to 3 C, and to O of the surface; its sort is unchecked against measurements", "r²SCAN": 448.46, "HSE06": 448.45, "PBEsol": 448.44}, {"member": "amorphous Al₂O₃ with 7.2 OH per nm²", "note": "3d5/2 of In in InMe3, bonded to 3 C, and to O of the surface; its sort is unchecked against measurements", "r²SCAN": 448.51, "HSE06": 448.49, "PBEsol": 448.46}], "agreement": {"margin": 0.1, "all methods": {"on_each_member's_sign": {"agree": 2, "disagree": 0}, "on_each_pair's_order": {"agree": 0, "disagree": 0, "too_close_to_tell": 1}}, "HSE06 against r²SCAN": {"on_each_member's_sign": {"agree": 2, "disagree": 0}, "on_each_pair's_order": {"agree": 0, "disagree": 0, "too_close_to_tell": 1}, "mean_difference": -0.015, "mean_absolute_difference_as_percent_of_the_mean_size": 0.0, "mean_absolute_difference_in_changes_between_members_as_percent_of_their_mean_size": null}, "PBEsol against r²SCAN": {"on_each_member's_sign": {"agree": 2, "disagree": 0}, "on_each_pair's_order": {"agree": 0, "disagree": 0, "too_close_to_tell": 1}, "mean_difference": -0.035, "mean_absolute_difference_as_percent_of_the_mean_size": 0.0, "mean_absolute_difference_in_changes_between_members_as_percent_of_their_mean_size": null}}}, {"quantity": "shift from free InMe3's In bonded to 3 C, in eV", "methods_and_checks": ["Plane-wave PAW DFT in VASP 6.6.1, as the difference of total energies with and without a core hole, corrected on a surface for the hole's periodic images. Each functional takes the same structure, which r²SCAN+rVV10 in our DFT code relaxed, mostly from a learned potential's proposal. Each element's binding energies are tied to one measured line, so the functionals' agreement on their size shows little, and it's their changes between members that test them. The runs have a frozen core, and on our test molecules r²SCAN's 2p shifts of Al, Si, P and S were on average 6 to 7% larger than all-electron PySCF's, by up to 0.6 eV, and some metals' were off by as large a share or more. A small shift whose initial- and final-state parts nearly cancel can be off by a larger one. A member with unlike atoms of an element gives the sort that its note names. Unless the quantity names an element, that atom can be of another element from one member to the next, as the one that binds comes first. Outside metals each face has its own zero, its vacuum level, so a change of binding energy between faces includes that of their potentials, and spectra wouldn't show it as it stands. Members can differ in their site and coverage, and their own records have the known errors."], "members": [{"member": "hydroxylated α-Al₂O₃(0001), with 15.3 bridging OH per nm²", "note": "3d5/2 of In in InMe3, bonded to 3 C, and to O of the surface; counted from free InMe3's In bonded to 3 C; its sort is unchecked against measurements", "r²SCAN": -2.03, "HSE06": -2.04, "PBEsol": -2.06}, {"member": "amorphous Al₂O₃ with 7.2 OH per nm²", "note": "3d5/2 of In in InMe3, bonded to 3 C, and to O of the surface; counted from free InMe3's In bonded to 3 C; its sort is unchecked against measurements", "r²SCAN": -1.99, "HSE06": -2.0, "PBEsol": -2.04}], "agreement": {"margin": 0.1, "all methods": {"on_each_member's_sign": {"agree": 2, "disagree": 0}, "on_each_pair's_order": {"agree": 0, "disagree": 0, "too_close_to_tell": 1}}, "HSE06 against r²SCAN": {"on_each_member's_sign": {"agree": 2, "disagree": 0}, "on_each_pair's_order": {"agree": 0, "disagree": 0, "too_close_to_tell": 1}, "mean_difference": -0.01, "mean_absolute_difference_as_percent_of_the_mean_size": 0.5, "mean_absolute_difference_in_changes_between_members_as_percent_of_their_mean_size": null}, "PBEsol against r²SCAN": {"on_each_member's_sign": {"agree": 2, "disagree": 0}, "on_each_pair's_order": {"agree": 0, "disagree": 0, "too_close_to_tell": 1}, "mean_difference": -0.04, "mean_absolute_difference_as_percent_of_the_mean_size": 2.0, "mean_absolute_difference_in_changes_between_members_as_percent_of_their_mean_size": null}}}, {"quantity": "C 1s binding energy from the clean face's vacuum level, in eV", "methods_and_checks": ["Plane-wave PAW DFT in VASP 6.6.1, as the difference of total energies with and without a core hole, corrected on a surface for the hole's periodic images. Each functional takes the same structure, which r²SCAN+rVV10 in our DFT code relaxed, mostly from a learned potential's proposal. Each element's binding energies are tied to one measured line, so the functionals' agreement on their size shows little, and it's their changes between members that test them. The runs have a frozen core, and on our test molecules r²SCAN's 2p shifts of Al, Si, P and S were on average 6 to 7% larger than all-electron PySCF's, by up to 0.6 eV, and some metals' were off by as large a share or more. A small shift whose initial- and final-state parts nearly cancel can be off by a larger one. A member with unlike atoms of an element gives the sort that its note names. Unless the quantity names an element, that atom can be of another element from one member to the next, as the one that binds comes first. Outside metals each face has its own zero, its vacuum level, so a change of binding energy between faces includes that of their potentials, and spectra wouldn't show it as it stands. Members can differ in their site and coverage, and their own records have the known errors."], "members": [{"member": "hydroxylated α-Al₂O₃(0001), with 15.3 bridging OH per nm²", "note": "1s of C in InMe3, bonded to 3 H and In; its sort is unchecked against measurements", "r²SCAN": 287.93, "HSE06": 287.95, "PBEsol": 288.04}, {"member": "amorphous Al₂O₃ with 7.2 OH per nm²", "note": "1s of C in InMe3, bonded to 3 H and In; its sort is unchecked against measurements", "r²SCAN": 287.92, "HSE06": 287.94, "PBEsol": 287.97}], "agreement": {"margin": 0.1, "all methods": {"on_each_member's_sign": {"agree": 2, "disagree": 0}, "on_each_pair's_order": {"agree": 0, "disagree": 0, "too_close_to_tell": 1}}, "HSE06 against r²SCAN": {"on_each_member's_sign": {"agree": 2, "disagree": 0}, "on_each_pair's_order": {"agree": 0, "disagree": 0, "too_close_to_tell": 1}, "mean_difference": 0.02, "mean_absolute_difference_as_percent_of_the_mean_size": 0.0, "mean_absolute_difference_in_changes_between_members_as_percent_of_their_mean_size": null}, "PBEsol against r²SCAN": {"on_each_member's_sign": {"agree": 2, "disagree": 0}, "on_each_pair's_order": {"agree": 0, "disagree": 0, "too_close_to_tell": 1}, "mean_difference": 0.08, "mean_absolute_difference_as_percent_of_the_mean_size": 0.0, "mean_absolute_difference_in_changes_between_members_as_percent_of_their_mean_size": null}}}, {"quantity": "shift from free InMe3's C bonded to 3 H and In, in eV", "methods_and_checks": ["Plane-wave PAW DFT in VASP 6.6.1, as the difference of total energies with and without a core hole, corrected on a surface for the hole's periodic images. Each functional takes the same structure, which r²SCAN+rVV10 in our DFT code relaxed, mostly from a learned potential's proposal. Each element's binding energies are tied to one measured line, so the functionals' agreement on their size shows little, and it's their changes between members that test them. The runs have a frozen core, and on our test molecules r²SCAN's 2p shifts of Al, Si, P and S were on average 6 to 7% larger than all-electron PySCF's, by up to 0.6 eV, and some metals' were off by as large a share or more. A small shift whose initial- and final-state parts nearly cancel can be off by a larger one. A member with unlike atoms of an element gives the sort that its note names. Unless the quantity names an element, that atom can be of another element from one member to the next, as the one that binds comes first. Outside metals each face has its own zero, its vacuum level, so a change of binding energy between faces includes that of their potentials, and spectra wouldn't show it as it stands. Members can differ in their site and coverage, and their own records have the known errors."], "members": [{"member": "hydroxylated α-Al₂O₃(0001), with 15.3 bridging OH per nm²", "note": "1s of C in InMe3, bonded to 3 H and In; counted from free InMe3's C bonded to 3 H and In; its sort is unchecked against measurements", "r²SCAN": -1.42, "HSE06": -1.44, "PBEsol": -1.44}, {"member": "amorphous Al₂O₃ with 7.2 OH per nm²", "note": "1s of C in InMe3, bonded to 3 H and In; counted from free InMe3's C bonded to 3 H and In; its sort is unchecked against measurements", "r²SCAN": -1.43, "HSE06": -1.44, "PBEsol": -1.5}], "agreement": {"margin": 0.1, "all methods": {"on_each_member's_sign": {"agree": 2, "disagree": 0}, "on_each_pair's_order": {"agree": 0, "disagree": 0, "too_close_to_tell": 1}}, "HSE06 against r²SCAN": {"on_each_member's_sign": {"agree": 2, "disagree": 0}, "on_each_pair's_order": {"agree": 0, "disagree": 0, "too_close_to_tell": 1}, "mean_difference": -0.015, "mean_absolute_difference_as_percent_of_the_mean_size": 1.1, "mean_absolute_difference_in_changes_between_members_as_percent_of_their_mean_size": null}, "PBEsol against r²SCAN": {"on_each_member's_sign": {"agree": 2, "disagree": 0}, "on_each_pair's_order": {"agree": 0, "disagree": 0, "too_close_to_tell": 1}, "mean_difference": -0.045, "mean_absolute_difference_as_percent_of_the_mean_size": 3.2, "mean_absolute_difference_in_changes_between_members_as_percent_of_their_mean_size": null}}}, {"quantity": "shift from the substrate's own line, of a surface atom that the species has changed, in eV", "methods_and_checks": ["Plane-wave PAW DFT in VASP 6.6.1, as the difference of total energies with and without a core hole, corrected on a surface for the hole's periodic images. Each functional takes the same structure, which r²SCAN+rVV10 in our DFT code relaxed, mostly from a learned potential's proposal. Each element's binding energies are tied to one measured line, so the functionals' agreement on their size shows little, and it's their changes between members that test them. The runs have a frozen core, and on our test molecules r²SCAN's 2p shifts of Al, Si, P and S were on average 6 to 7% larger than all-electron PySCF's, by up to 0.6 eV, and some metals' were off by as large a share or more. A small shift whose initial- and final-state parts nearly cancel can be off by a larger one. A member with unlike atoms of an element gives the sort that its note names. Unless the quantity names an element, that atom can be of another element from one member to the next, as the one that binds comes first. Outside metals each face has its own zero, its vacuum level, so a change of binding energy between faces includes that of their potentials, and spectra wouldn't show it as it stands. Members can differ in their site and coverage, and their own records have the known errors."], "members": [{"member": "hydroxylated α-Al₂O₃(0001), with 15.3 bridging OH per nm²", "note": "1s of surface O bonded to H and 2 Al, and to In of the species; its sort is unchecked against measurements", "r²SCAN": 1.65, "HSE06": 1.67, "PBEsol": 1.52}, {"member": "amorphous Al₂O₃ with 7.2 OH per nm²", "note": "1s of surface O bonded to H and Al, and to In of the species; its sort is unchecked against measurements", "r²SCAN": 0.89, "HSE06": 0.88, "PBEsol": 0.82}], "agreement": {"margin": 0.1, "all methods": {"on_each_member's_sign": {"agree": 2, "disagree": 0}, "on_each_pair's_order": {"agree": 1, "disagree": 0}}, "HSE06 against r²SCAN": {"on_each_member's_sign": {"agree": 2, "disagree": 0}, "on_each_pair's_order": {"agree": 1, "disagree": 0}, "mean_difference": 0.005, "mean_absolute_difference_as_percent_of_the_mean_size": 1.2, "mean_absolute_difference_in_changes_between_members_as_percent_of_their_mean_size": 3.9}, "PBEsol against r²SCAN": {"on_each_member's_sign": {"agree": 2, "disagree": 0}, "on_each_pair's_order": {"agree": 1, "disagree": 0}, "mean_difference": -0.1, "mean_absolute_difference_as_percent_of_the_mean_size": 7.9, "mean_absolute_difference_in_changes_between_members_as_percent_of_their_mean_size": 7.9}}}]}